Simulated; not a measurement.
{"formula": "Ni4AlAs3", "space_group": "P-6m2", "property": "orbital make-up of the electronic states", "method": {"name": "r²SCAN, with Löwdin's projections of the states", "program": "our DFT code", "known_error": "In our tests on 61 crystals, our DFT code and VASP agreed within 0.05 eV on a centre and 1 point on a share nine times in ten, but another choice of orbitals often changes a share by 10 to 60% of itself, and typically moves a centre by 0.1 eV, or by 0.3 for an early metal's d and 0.7 for a metal's p."}, "notes": ["Our DFT code projects the states on free atoms' orbitals, made orthogonal by Löwdin's method, and our own script averages over energy, so counts and shares are approximate.", "A shell's centre is the mean energy of the middle 80% of its filled states, over all its element's atoms, and its marks are the means around their 10% and 90% points. Its count includes its share of the bonds, so a formally empty shell has one too.", "Energies are from the Fermi level, and states are counted down to −12 eV, or −17 for Al 3p, As 4s and As 4p. A shell may have gaps between its marks, so its centre is a mean and needn't be a level. Weight in a distant band can pull a mark far out, and the centre too.", "Densities of states are of both spins, and are converged to about 5%, except beside narrow peaks and in dips. Those at the Fermi level are averaged over about 0.1 eV, so beside a steep edge they take in its tail.", "The rest of the states lies in shells that aren't named, such as most elements' outer s, or in no orbital, as between the atoms. Most metals' empty p shells aren't projected on, so their neighbours' counts and shares take in part of that weight."], "values": {"filled_shells": {"Ni 3d": {"electrons_per_atom": 8.8, "centre_eV": -2.39, "lower_mark_eV": -4.2, "upper_mark_eV": -1.1}, "Al 3p": {"electrons_per_atom": 2.1, "centre_eV": null, "lower_mark_eV": null, "upper_mark_eV": -1.0}, "As 4s": {"electrons_per_atom": 1.7, "centre_eV": -11.68, "lower_mark_eV": -13.3, "upper_mark_eV": -5.9}, "As 4p": {"electrons_per_atom": 3.6, "centre_eV": -4.33, "lower_mark_eV": -6.9, "upper_mark_eV": -1.2}}, "states_at_the_fermi_level_per_eV_per_atom": 0.6, "mean_states_per_eV_per_atom_in_ranges_from_the_fermi_level": {"−1.5 to 0 eV": 0.76, "−0.3 to 0 eV": 0.55, "0 to 0.3 eV": 0.48, "0 to 1.5 eV": 0.41}, "shares_at_the_fermi_level_percent": {"Ni 3d": 59, "As 4p": 28, "Al 3p": 4, "As 4s": 4, "the rest": 5}, "states_at_the_fermi_level_per_eV_per_atom_of_its_element": {"Ni 3d": 0.71, "Al 3p": 0.21, "As 4s": 0.065, "As 4p": 0.44}}, "structure": {"cell": {"a": 3.623, "c": 9.796}, "sites": [["Ni", "2g", 0, 0, 0.1267], ["Ni", "2g", 0, 0, 0.3744], ["Al", "1c", "1/3", "2/3", 0], ["As", "1d", "1/3", "2/3", 0.5], ["As", "2i", "2/3", "1/3", 0.2378]], "relaxed_in": "r²SCAN", "starting_structure": "a calculated one from the Materials Project"}, "ground_state": {"method": "r²SCAN", "program": "our DFT code", "energy_above_hull_meV_per_atom": 68, "magnetic_order": "none"}, "notes_on_the_results": {"notes": ["Part of Al 3p lies far down, among the s bands, which pull its lower mark down to −10.3 eV, and can pull its centre too, which comes out at −3.84 eV, so neither is given as a value.", "Within 1.5 eV of the Fermi level the density of states, per eV and atom and averaged over about 0.1 eV, is highest (1.95) at the lower end of that range. Within 1.5 eV of the Fermi level it is lowest (0.33) at +0.90 eV."]}, "run_times": {"this_property": ["Our DFT code, r²SCAN single point with density of states (8 atoms, 484 k-points, 3,087-point k-mesh for the density of states): 45 s on 4 vCPUs (AMD EPYC)."]}}